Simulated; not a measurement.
{"formula": "CeOAt", "space_group": "P4/nmm", "property": "band gap", "method": {"name": "HSE06, without phonons or spin–orbit coupling", "program": "dft", "known_error": "We have no test on such magnets, and in our tests on 44 magnetic insulators of 3d metals HSE06 missed the measured gap by 0.7 eV on average."}, "notes": ["Whether the gap is direct is judged in the zone of the magnetic cell, which is twice as large as the crystal's primitive cell and folds its bands.", "Spin–orbit coupling, which is left out, splits a partly filled f shell, and may change this gap markedly.", "The remaining notes are on the crystal's structure and ground state.", "Nearly all the compounds of At from which the hull is built are copies of like elements' compounds, so a missing competing phase is likelier than usual.", "r²SCAN leaves the 4f electron of trivalent Ce at the Fermi level, which can make an insulator a metal. A partly filled 4f shell has several states in r²SCAN, and a calculation can end in one that is up to 0.1 eV per atom above the lowest. Spin–orbit coupling, left out unless a result names it, is strong in At. In our r²SCAN tests it raised four astatides' formation energies by 0.2 eV per At atom, lowered KAtF₄'s by as much, and narrowed the astatides' gaps by up to 0.9 eV.", "r²SCAN+rVV10 can choose the wrong magnetic order, or give one to a crystal that really has none."], "caution": "The crystal's structure or ground state is in some doubt; see the notes after the results.", "values": {"band_gap_eV": 3.58, "gap_type": "direct", "least_direct_gap_eV": 3.58, "band_gap_with_spin_orbit_eV": null}, "structure": {"origin_choice": 2, "cell": {"a": 4.14, "c": 9.46}, "sites": [["Ce", "2c", 0.25, 0.25, 0.1217], ["O", "2a", 0.75, 0.25, 0], ["At", "2c", 0.25, 0.25, 0.6692]], "relaxed_in": "r²SCAN+rVV10", "starting_structure": "a guess, made by putting other elements into another crystal's structure, with its cell estimated from like compounds, by learned potentials and a fit to DFT's volumes"}, "ground_state": {"method": "r²SCAN+rVV10", "program": "dft", "energy_above_hull_meV_per_atom": 0, "band_gap_eV": 0.78, "band_gap_with_spin_orbit_eV": 0.74, "magnetic_order": "antiferromagnetic", "kind_of_order_is_decided_in_this_method": false}, "notes_on_the_results": {"notes": ["HSE06 with spin–orbit coupling isn't set up here for magnets. The change that the coupling makes in r²SCAN+rVV10 would leave a gap of 3.54 eV, but what it does to this partly filled shell there needn't hold in HSE06.", "The remaining notes are on the crystal's structure and ground state.", "Two compounds that might be among its lowest competing phases, Ce₂At₅ (structure by analogy, space group P2_1/m, with 14 atoms in its primitive cell) and Ce₁₆O₂₇ (from the Materials Project, space group P1, with 86 atoms in its primitive cell), went uncalculated, so the energy above the hull may be too low.", "The magnetic order is undecided, since the states that were compared may fill their orbitals differently.", "In its magnetic order, a distortion strains the crystal by up to 0.2% and shifts atoms by up to 0.02 Å, which is averaged out in the structure that is given."]}, "run_times": {"this_property": ["HSE06 single point with band energies (12 atoms, 30 k-points, bands at 11 k-points, spin-polarised): 46 min on 16 vCPUs (Intel Xeon)."]}}